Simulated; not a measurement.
{"step": "Rh(MeCp)(chd)* → Rh(cyclo[CH2CHCHCHCHCH])(MeCp)* + H*", "covered_by": "(MeCp)*, 3 in the cell, or 1.7 a nm²", "abbreviations": {"MeCp": "methylcyclopentadienyl, C6H7", "chd": "1,3-cyclohexadiene, C6H8"}, "face": "Rh(211)", "about": "Part of a network of reactions for the thermal atomic layer deposition of Rh on itself. The slab was cut from the crystal at rev-vdW-DF2's lattice (a = 3.811 Å), and is 8.4 Å thick, with its lowest 50% of atoms held. It has (111) terraces three atoms wide, between (100) steps. In rev-vdW-DF2's tests of this slab with Cl, CO and an adatom, a finer k-mesh than the energies' moved an energy of adsorption by up to 0.02 eV (1.3%), a wider cell (where the site was the same) by 0.006 eV (0.4%), and more held layers by 0.03 eV (1.7%), where the percentages are of those energies' mean size. The clean slab has no moment in rev-vdW-DF2, but r²SCAN+rVV10 has a magnetic state that is 2 meV an atom lower, which isn't used.", "method": "Plane-wave PAW DFT in our DFT code. rev-vdW-DF2 made the structures and vibrations, from starts that learned potentials proposed, and r²SCAN+rVV10, optB88-vdW and RPBE are single points on those structures. optB88-vdW is close kin to rev-vdW-DF2, so their agreement shows little. RPBE has no dispersion, so it binds large fragments too weakly, to the slab and to each other. A star marks what is adsorbed. Energies are electronic, with no zero-point energy unless they say so. PET-MAD ran with D3 dispersion. The slab is Rh120, with its lowest 60 atoms held, in a cell of 1.78 nm² by 27.5 Å, with a dipole correction. Its k-mesh is 2×2 shifted for structures and 2×2 shifted for energies, which are extrapolated from a Gaussian smearing of 0.2 eV. Each energy had a search for lower electronic states. rev-vdW-DF2's also tested for a magnet, and the other methods have spin only where it found one. In a bond or a structure the slab's atoms are marked (s) and the layer's (l), and z is from the slab's highest atom under the layer alone. Atoms count as bonded within 1.22 times the sum of their covalent radii plus 0.1 Å, and hollows of different stacking aren't told apart. Wavenumbers are with the slab held still, so by the reduced mass the stretch of a bond to one of its atoms is too low, by up to about half where that atom is much the lighter. The layer is held still too, so the stretch of a heavy atom's bond to one of its light atoms can be several times too low. The layer's copies are spectators, and whatever the equation names is added to them. Every structure has that same count, which stay whole on the slab but are arranged anew, and its energy is taken against the layer alone, as its own search arranged it, which needn't be the lowest way. What is added can squeeze the spectators into the rest of a small cell, which can cost more than on a wide face at this coverage. Only a metal atom that is added, bare or in a complex, may bond to spectators, and not if one of its ligands is their like. Any other bond to one counts as another species, and so as another step. Whether such a layer would form, or last at a process's temperature, isn't tested here. Each reactant and product is at its lowest found, in a cell of its own with the whole layer. But Rh(MeCp)(chd)* was sought by landing the free molecule, so a lower form may lie behind a barrier. A path may pass through such a form, and the values still count from the given one.", "the_layer_alone_in_rev-vdW-DF2": {"copies_by_their_bonds": {"C to 1 Rh (×5)": 3}}, "search": "The learned potential PET-MAD began 18 scans and 40 guesses with the bonds half made, tried tops in 128 further arrangements of the spectators, and refined the lowest. DFT tried 2 of its lowest paths, and a lower one may exist. Moves between sites, of the spectators too, are taken to be faster than the step.", "known_errors": ["Against 15 barriers of small molecules on Ru, Rh, Ir and NiAl, derived from measurements (three are those of functionals that match molecular beams, one of them RPBE), the mean absolute error was 0.41 eV (46% of the mean size) in rev-vdW-DF2, 0.50 (55%) in r²SCAN+rVV10, 0.35 (39%) in optB88-vdW and 0.16 (18%) in RPBE. On average rev-vdW-DF2 put the 7 from the gas 0.56 eV (77%) too low, the 5 splittings on the surface 0.29 eV (31%) too low and the 3 recombinations 0.28 eV (22%) too high. In rev-vdW-DF2, 29 differences between them of over 0.2 eV (0.87 on average) were 58% off, and 86% had the right sign. So rev-vdW-DF2 missed our pass mark (0.2 eV and 25%, with differences under 50% off and 85% right in sign). RPBE met it. Trends between faces are barely tested. No measured case had a halogen, a precursor or a large ligand, or was on Mo or a silicide.", "In all 26 whole reactions that were checked against tabulated enthalpies (of metal halides, carbonyls and RuO₄), all four methods put the way from the gaseous precursor to the film too far uphill, by a mean 1.6 to 1.9 eV a molecule (47% to 57% of the mean size). Their spread doesn't show this error, and how it's shared among the steps is unknown.", "That check is of clean faces. Among spectators only two values were checked, water's binding among O on Ru and CO's barrier to burning among O on Rh (with 0.44 of a layer, against the measured 0.5), and the mean absolute error was 0.18 eV (20% of the mean size) in rev-vdW-DF2, 0.33 (37%) in r²SCAN+rVV10, 0.18 (21%) in optB88-vdW and 0.27 (30%) in RPBE. These are too few for a pass.", "A lower arrangement may exist. A fragment that is no step's reactant has seldom had such a start.", "Of 161 random states and tops on covered faces, a search twice as long from another seed found one lower by over 0.1 eV for 29 (18%), by 1.12 eV at most, and only a higher one for 25. It found one for 1 of the 2 that had none.", "In 14 random cases with no spin in the narrower cells, VASP's r²SCAN+rVV10 gave the saddles' heights over their two ends within 0.008 eV of this program's on average (1.0% of their mean size), and 0.04 eV at worst."], "outcome": "The top is a saddle that was converged on DFT's forces, with a negative curvature along its mode. DFT relaxations from its two sides gave the structures before and after it. Those could stop at 0.05 eV/Å, so either may be a shelf and no true minimum. It's the highest point of a path of several stages, not all of which DFT followed. The reactants are still whole on both sides of this saddle, so it only changes how they're bound. A further search went on from there towards the products, and its top lies 0.10 eV lower in rev-vdW-DF2.", "top_above_the_reactants_eV": {"covered": {"rev-vdW-DF2": 1.05, "r²SCAN+rVV10": 0.94, "optB88-vdW": 1.23, "RPBE": 1.96, "range": "1.02 eV, 79% of their mean size (0.29 eV without RPBE)"}, "clean": {"rev-vdW-DF2": 0.25, "r²SCAN+rVV10": 0.36, "optB88-vdW": 0.22, "RPBE": -0.08}}, "top_above_the_free_molecule_eV": {"covered": {"rev-vdW-DF2": -1.56, "r²SCAN+rVV10": -2.12, "optB88-vdW": -1.5, "RPBE": 2.39, "range": "4.51 eV, 238% of their mean size (0.62 eV without RPBE)", "signs": "differ, but only by RPBE's"}, "clean": {"rev-vdW-DF2": -3.06, "r²SCAN+rVV10": -3.59, "optB88-vdW": -3.01, "RPBE": -0.04}}, "rise_of_the_top_from_the_clean_face_eV": {"rev-vdW-DF2": 1.5, "r²SCAN+rVV10": 1.48, "optB88-vdW": 1.51, "RPBE": 2.43, "range": "0.95 eV, 55% of their mean size (0.03 eV without RPBE)", "signs": "agree"}, "entrance": "PET-MAD pressed the molecule through the layer onto the slab and lifted it off in several ways, and DFT relaxed only the highest point of the lowest one or two, with the height of its centre held and springs that keep its bonds from stretching far, which can raise it. A point whose layer then moved by over 0.8 Å is passed over, so the easiest way in may be lower. It lay 5.9 Å from the slab, and at -0.14 eV against the free molecule in rev-vdW-DF2. So no clear barrier over the gas was seen, but the potential may hide one further in.", "rates": {"about": "By transition-state theory, at kT/h over the highest in free energy of the top and the two sides, with no tunnelling, diffusion or count of equivalent paths. Where two fragments meet, a constant is per site, and is to be multiplied by both coverages. The adsorbate's atoms vibrate harmonically on a rigid slab, with imaginary modes and those under 50 cm⁻¹ raised to that, which understates the entropy of what is loosely bound. They leave out the layer's own vibrations and the entropy of its arrangements. The products apart have no energy here, so no rise to them is counted.", "°C": [200, 300, 400], "forward": {"rev-vdW-DF2_zero_point_change_to_the_top_eV": -0.07, "rev-vdW-DF2_prefactor_over_the_top_at_300_°C_per_s": "4.0e+11", "log10_rate_constant_per_s": {"rev-vdW-DF2": [1.2, 3.1, 4.3], "r²SCAN+rVV10": [2.4, 4.0, 5.2], "optB88-vdW": [-0.7, 1.5, 3.0], "RPBE": [-8.5, -5.0, -2.5], "range": [10.9, 9.0, 7.7], "range_without_RPBE": [3.1, 2.5, 2.2]}}, "from_the_gas": {"about": "Of an ideal gas that is trapped at every collision, and then either leaves or takes this step, on 15 sites a nm². It assumes a free way to where the path begins, which may be a ready hole in the layer, so the real chance may be orders of magnitude lower.", "collisions_per_site_and_s_at_10_Pa": [5000.0, 4500.0, 4200.0], "log10_chance_per_collision_if_the_way_in_is_free": {"rev-vdW-DF2": [0.0, 0.0, 0.0], "r²SCAN+rVV10": [0.0, 0.0, 0.0], "optB88-vdW": [0.0, 0.0, 0.0], "RPBE": [-32.2, -27.9, -24.7], "range": [32.2, 27.9, 24.7], "range_without_RPBE": [0.0, 0.0, 0.0]}}}, "in_rev-vdW-DF2": {"apart": {"Rh(MeCp)(chd)*": "Rh to 3 Rh; C to 1 Rh (×3)", "H*": "H to 2 Rh"}, "along_the_path": {"before": {"eV_against_the_top_on_the_structures_mesh": -0.06, "parting_C21–H22_Å": 1.11, "bonded": "Rh to 5 Rh; C to 1 Rh (×5)"}, "top": {"eV_against_the_top_on_the_structures_mesh": 0.0, "parting_C21–H22_Å": 1.11, "bonded": "Rh to 5 Rh; C to 1 Rh (×5)"}, "after": {"eV_against_the_top_on_the_structures_mesh": -0.08, "parting_C21–H22_Å": 1.11, "bonded": "Rh to 5 Rh; C to 1 Rh (×5); H to 1 Rh"}}, "at_the_top": {"bonds_to_the_slab_Å": {"Rh1–Rh(s)": [2.71, 2.71, 2.73, 2.74, 2.75], "C6–Rh(s)": [2.05], "C7–Rh(s)": [2.17], "C11–Rh(s)": [2.1], "C13–Rh(s)": [2.17], "C17–Rh(s)": [2.4]}, "own_bonds_Å": {"C2–C6": 1.52, "C6–C7": 1.49, "Rh1–C9": 2.14, "C7–C9": 1.5, "C9–C11": 1.5, "C6–C13": 1.5, "C11–C13": 1.49, "Rh1–C15": 2.15, "Rh1–C17": 2.22, "C15–C17": 1.44, "Rh1–C19": 2.41, "C17–C19": 1.41, "C19–C21": 1.5, "C21–C24": 1.54, "Rh1–C27": 2.25, "C15–C27": 1.41, "C24–C27": 1.51}, "bader_charge_e": -0.26, "bader_charges_e": {"Rh1": 0.27, "C2": 0.03, "C6": -0.07, "C7": -0.1, "C9": -0.09, "C11": -0.09, "C13": -0.1, "C15": -0.1, "C17": -0.14, "C19": -0.07, "C21": 0.05, "C24": 0.05, "C27": -0.08}, "work_function_eV": {"the_layer_alone": 4.05, "with_it": 3.57}, "wavenumbers_cm-1": "71 82 100 103 122 129 140 145 174 196 226 237 255 286 301 318 332 387 401 457 520 526 547 559 588 703 727 749 767 774 801 823 831 836 848 875 891 892 904 942 950 957 970 978 993 996 1007 1035 1062 1095 1118 1153 1163 1187 1195 1211 1250 1253 1279 1286 1313 1331 1375 1408 1416 1428 1436 1447 1453 2576 2886 2892 2894 2908 2908 2936 2953 2966 2971 2994 3009 3012 3054 3168", "to_the_nearest_spectators_Å": ["H28–H(l) 1.87", "H4–H(l) 1.94", "H28–H(l) 2.08"], "structure_Å": "Rh1 0.00 0.00 0.89; C2 -1.98 4.48 2.76; H3 -1.11 4.39 3.43; H4 -2.85 4.10 3.30; H5 -2.12 5.55 2.55; C6 -1.67 3.70 1.49; C7 -1.48 2.24 1.70; H8 -2.07 1.82 2.53; C9 -0.01 1.97 1.73; H10 0.39 1.74 2.72; C11 0.66 3.18 1.14; H12 1.51 3.56 1.74; C13 -0.40 4.17 0.83; H14 -0.17 5.23 1.05; C15 0.64 -1.81 1.86; H16 1.08 -2.58 1.22; C17 -0.79 -1.74 2.02; H18 -1.44 -2.59 1.64; C19 -1.29 -0.68 2.81; H20 -2.37 -0.50 2.79; C21 -0.55 -0.16 4.01; H22 -0.91 -0.73 4.90; H23 -0.85 0.88 4.21; C24 0.97 -0.29 3.87; H25 1.37 -1.01 4.60; H26 1.47 0.67 4.10; C27 1.37 -0.77 2.49; H28 2.42 -0.70 2.22; Rh(s) -0.22 1.43 -1.45; Rh(s) 0.31 -1.22 -1.51; Rh(s) 2.15 0.54 -0.73; Rh(s) -2.35 1.10 0.06; Rh(s) -1.94 -1.63 -0.09; Rh(s) -3.03 3.66 -0.04; Rh(s) 1.65 3.15 -0.71; Rh(s) -0.79 4.09 -1.30; H(l) 4.22 -0.65 2.70; H(l) -4.38 4.33 2.13; H(l) 3.29 -2.58 2.05"}}, "notes": ["On the clean face, the reactants are still whole on both sides of the saddle, so it only changes how they're bound.", "Where a top lies below the reactants or the products, the barrier is only the rise to the higher of those.", "In RPBE the reactant lies above the free molecule at this structure, so barriers and rates from that state mean little there."], "doubts": ["Some of these results are doubtful; see the notes after them."], "notes_on_the_results": {"doubts": ["In rev-vdW-DF2 1 of 5 starts of Rh(MeCp)(chd)* didn't stay as they were. The lowest of those became Rh(chd)* + (MeCp)*, 0.47 eV below the given state, which may be short-lived.", "Rh(MeCp)(chd)* on the clean face has a ring that lies on the slab, and holds its Rh by only one carbon, so it's well on the way to splitting.", "On a rigid slab the saddle has no imaginary mode, so its lowest one is left out of the rates."]}, "run_times": ["a search for a fragment's layers with the learned potential PET-MAD (250 atoms): 10,582 s on 16 vCPUs (AMD EPYC).", "anneals by molecular dynamics, and relaxations with a learned potential, and not DFT (159 atoms): 96 s on one shared H100.", "relaxations with a learned potential, and not DFT (159 atoms): 2 s on one shared H100.", "rev-vdW-DF2 relaxation of a slab in our DFT code, 4 runs (159 atoms): 344 to 1,196 s each on 16 vCPUs (AMD EPYC).", "rev-vdW-DF2 single point on a slab in our DFT code, with a search for lower electronic states, 3 runs (159 to 187 atoms): 89 to 1,091 s each on 16 vCPUs (AMD EPYC, Intel Xeon).", "a search for a fragment's poses with the learned potential PET-MAD (148 atoms): 2,821 s on 16 vCPUs (AMD EPYC).", "a search for a step's saddles with the learned potential PET-MAD, 3 runs (148 to 187 atoms): 4,878 to 8,634 s each on 16 vCPUs (Intel Xeon).", "a search for a fragment's poses among spectators with the learned potential PET-MAD (187 atoms): 3,893 s on 16 vCPUs (Intel Xeon).", "rev-vdW-DF2 search for a saddle and its ends in our DFT code, with the learned potential PET-MAD choosing the steps, 2 runs (187 atoms): 4,391 to 6,085 s each on 16 vCPUs (AMD EPYC, Intel Xeon).", "r²SCAN+rVV10 single point on a slab in our DFT code, with a search for lower electronic states, 2 runs (159 to 187 atoms): 297 to 984 s each on 16 vCPUs (AMD EPYC, Intel Xeon).", "optB88-vdW single point on a slab in our DFT code, with a search for lower electronic states, 2 runs (159 to 187 atoms): 104 to 269 s each on 16 vCPUs (AMD EPYC, Intel Xeon).", "RPBE single point on a slab in our DFT code, with a search for lower electronic states, 2 runs (159 to 187 atoms): 105 to 142 s each on 16 vCPUs (AMD EPYC, Intel Xeon).", "rev-vdW-DF2 force constants of an adsorbate by finite differences in our DFT code, 5 runs (187 atoms): 1,833 to 4,020 s each on 16 vCPUs (AMD EPYC, Intel Xeon)."]}